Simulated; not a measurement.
{"formula": "YZnGe", "space_group": "P-6m2", "property": "Bader charges", "method": {"name": "r²SCAN, with Bader's analysis of the density", "program": "our DFT code", "known_error": "In our tests on over 100 crystals, our DFT code's and VASP's mean charges of an element differed by 0.01 e in the median, and by about 0.3 e at most, in perchlorates, where our DFT code's match a calculation with all the electrons."}, "notes": ["A Bader charge is not an oxidation state: in a salt it's usually smaller, and in an alloy it also counts how the atoms share the space.", "Our own script averages the atoms' charges, and gives any maximum of the density on a bond between two like atoms of a non-metal or metalloid to those atoms.", "Electrons between the atoms, as in an electride, count as an atom's unless the density has a maximum there."], "caution": "The crystal's structure or ground state is in some doubt; see the notes after the results.", "values": {"mean_charges_e": {"Y": 1.68, "Zn": -0.46, "Ge": -1.22}, "mean_basin_volumes_Å3": {"Y": 16.6, "Zn": 18.9, "Ge": 25.2}}, "structure": {"cell": {"a": 4.143, "c": 4.085}, "sites": [["Y", "1a", 0, 0, 0], ["Zn", "1d", "1/3", "2/3", 0.5], ["Ge", "1f", "2/3", "1/3", 0.5]], "relaxed_in": "r²SCAN", "starting_structure": "a calculated one from the Alexandria database"}, "ground_state": {"method": "r²SCAN", "program": "our DFT code", "energy_above_hull_meV_per_atom": 25, "magnetic_order": "none"}, "notes_on_the_results": {"notes": ["The remaining notes are on the crystal's structure and ground state.", "The crystal lies 25 meV per atom above another structure of this formula, one from the Materials Project in space group P6_3/mmc."]}, "run_times": {"this_property": ["Our DFT code, r²SCAN single point with Bader charges (3 atoms, 16×16×16 k-mesh): 21 s on 4 vCPUs (AMD EPYC)."]}}